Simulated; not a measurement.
{"formula": "BeSe", "space_group": "F-43m", "property": "the band gap in the modified Becke–Johnson potential, a semilocal stand-in for a hybrid", "method": {"name": "the mBJ potential, starting from the crystal as relaxed in r²SCAN", "program": "VASP 6.6.1", "run_in": "mBJ", "in_general": "Tran and Blaha's potential (2009) is made for gaps. It is self-consistent on the ground state's structure and magnetic order, without spin–orbit coupling. In our tests against measured gaps, it erred by 0.2 eV without bias for 29 common s–p semiconductors, where r²SCAN was 0.55 too low. mBJ averaged 0.7 too low for wide-gap insulators, 0.4 for empty d shells and 1.3 for copper(I). Open d shells can be far off. VASP gives the potential and its levels, and our own scripts find the band edges.", "caveats": ["The authors of mBJ fitted its two parameters to the measured band gaps of 23 solids, and this crystal may have been among them."]}, "values": {"band_gap_in_mBJ_in_eV": 3.56, "excess_of_the_least_direct_gap_over_the_band_gap_in_mBJ_in_eV": 1.85}, "structure": {"cell": {"a": 5.163}, "sites": [["Be", "4a", 0, 0, 0], ["Se", "4c", 0.25, 0.25, 0.25]], "relaxed_in": "r²SCAN", "starting_structure": "a calculated one from the Materials Project"}, "notes_on_the_results": {"notes": ["Band gap in mBJ, by VASP, on the structure that r²SCAN gave: 3.56 eV, indirect, from Γ to X. The least direct gap is 5.42 eV, at Γ.", "The potential's strength c, which follows from the cell's mean of |∇ρ|/ρ, is 1.22. Becke and Johnson's own potential has c = 1.", "Band gap in r²SCAN itself, by our DFT code in the ground state: 3.13 eV, indirect, from Γ to X."]}, "run_times": {"this_calculation": ["VASP, mBJ ground state and band-edge search (2 atoms, 7×7×7 k-mesh): 16 s on 16 vCPUs (AMD EPYC)."]}}